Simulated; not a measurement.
{"formula": "Ba5Re3O15Cl", "space_group": "P6_3cm", "property": "band gap", "method": {"name": "HSE06, without phonons or spin–orbit coupling, but for the values that name the coupling", "program": "dft"}, "notes": ["The change that spin–orbit coupling makes to the gap is from HSE06 made self-consistent with it."], "structure": {"cell": {"a": 10.963, "c": 7.811}, "sites": [["Ba", "4b", "1/3", "2/3", 0], ["Ba", "6c", 0.2632, 0, 0.2396], ["Re", "6c", 0.3916, 0, 0.7946], ["O", "6c", 0.2965, 0, 0.6165], ["O", "12d", 0.1304, 0.5527, 0.2551], ["O", "12d", 0.1316, 0.3897, 0.9353], ["Cl", "2a", 0, 0, 0.4565]], "relaxed_in": "r²SCAN", "starting_structure": "a calculated one from the Materials Project"}, "values": {"band_gap_eV": 4.12, "gap_type": "indirect, but nearly direct", "valence_top_at": "K", "conduction_bottom_at": "Γ", "least_direct_gap_eV": 4.14, "least_direct_gap_at": "K", "band_gap_with_spin_orbit_eV": 4.09, "least_direct_gap_with_spin_orbit_eV": 4.11}, "ground_state": {"method": "r²SCAN", "program": "dft", "energy_above_hull_meV_per_atom": 0, "band_gap_eV": 3.06, "band_gap_with_spin_orbit_eV": 3.03, "magnetic_order": "none"}, "notes_on_the_results": {"on_the_method": {"known_error": "In our tests on 35 oxides of early transition metals to which it gave over 4 eV, HSE06's gap was always wider than the measured one, mostly an edge of absorption, by 1.0 eV on average."}}, "run_times": {"this_property": ["HSE06 single point with band energies, 2 runs (48 atoms, 12 k-points): 84 s (bands at 1 k-point) and 93 s (bands at 4 k-points) on 32 vCPUs (Intel Xeon).", "HSE06+SOC single point with band energies (48 atoms, 12 k-points, bands at 1 k-point): 8.8 min on 32 vCPUs (Intel Xeon).", "Together these used 6.3 vCPU-hours."]}}